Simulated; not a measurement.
{"formula": "YP5O14", "space_group": "Pnma", "property": "band gap under pressure", "method": {"name": "r²SCAN, from cells of slightly less and more volume with the shape and atoms relaxed, at 0 K", "program": "dft", "known_error": "In our tests of r²SCAN on nine mostly stiff crystals without moments, the gap's dE/d ln V was on average 1.0 eV from the measured one and its dE/dP 7 meV per GPa, though a soft crystal's error per GPa can be many times that."}, "notes": ["The remaining notes are on the crystal's structure and ground state.", "The gap in r²SCAN is typically 20 to 30% too narrow, by our tests."], "structure": {"cell": {"a": 8.724, "b": 12.747, "c": 8.983}, "sites": [["Y", "4c", 0.0192, 0.25, 0.0573], ["P", "4c", 0.4285, 0.25, 0.0068], ["P", "8d", 0.009, 0.5824, 0.2978], ["P", "8d", 0.2431, 0.5679, 0.7731], ["O", "4c", 0.2721, 0.25, 0.9422], ["O", "4c", 0.4607, 0.25, 0.1676], ["O", "8d", 0.0069, 0.6358, 0.1537], ["O", "8d", 0.0257, 0.1533, 0.5643], ["O", "8d", 0.1124, 0.5063, 0.6803], ["O", "8d", 0.1568, 0.1171, 0.1602], ["O", "8d", 0.1652, 0.5301, 0.3441], ["O", "8d", 0.1738, 0.6276, 0.8965]], "relaxed_in": "r²SCAN", "starting_structure": "a measured one from the Crystallography Open Database"}, "values": {"gap_slope_with_pressure_meV_per_GPa": 54.3, "gap_slope_with_log_volume_eV": -3.73, "least_direct_gap_slope_with_log_volume_eV": -3.73, "hydrostatic_bulk_modulus_GPa": 68.8}, "ground_state": {"method": "r²SCAN", "program": "dft", "energy_above_hull_meV_per_atom": 0, "band_gap_eV": 6.49, "magnetic_order": "none"}, "notes_on_the_results": {"notes": ["With 2% less and more volume (steps of 0.02 in ln V), and the shape and atoms relaxed, the pressure changes by +1.49 and −1.26 GPa, which is a bulk modulus of 68.8 GPa. Each 1% of volume changes a by 0.28%, b by 0.12% and c by 0.60%.", "The r²SCAN gap changes by +75 meV when squeezed and by −74 meV when stretched, so dE/d ln V is −3.73 eV and dE/dP is 54.3 meV per GPa.", "The gap stays direct, so the least direct gap has nearly the same slope."]}, "run_times": {"this_property": ["r²SCAN relaxation in a fixed cell, 8 runs (80 atoms, 36 k-points): from 50 s (5 steps) to 1.9 min (7 steps) on 16 vCPUs, summing to 9.5 min.", "r²SCAN single point with band energies, 3 runs (80 atoms, bands at 19 k-points): from 22 s to 48 s (both of those: 12 k-points) on 16 vCPUs, summing to 1.9 min.", "Together these used 3.1 vCPU-hours."]}}